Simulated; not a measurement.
{"formula": "Y2RuAg", "space_group": "P4/mmm", "property": "plasma frequency and Fermi velocity", "method": {"name": "r²SCAN", "program": "The DFT code and BoltzTraP2 26.3.1", "known_error": "In our tests on 28 metals, its plasma frequencies missed the measured ones by 13% in the median and were mostly too high, most of all in the magnets Fe and FeSn, at 1.7 and 2.6 times the measured."}, "notes": ["BoltzTraP2 interpolated the bands from 231 irreducible k-points. The sums over the Fermi surface are at 300 K, without spin–orbit coupling. The plasma frequency is Drude's, unscreened. All electrons are taken to have one mean free path λ, which isn't calculated. Correlations that make electrons heavier are left out."], "structure": {"cell": {"a": 4.933, "c": 3.52}, "sites": [["Y", "2e", 0, 0.5, 0.5], ["Ru", "1a", 0, 0, 0], ["Ag", "1c", 0.5, 0.5, 0]], "relaxed_in": "r²SCAN", "starting_structure": "a calculated one from the Open Quantum Materials Database"}, "values": {"plasma_frequency_eV": 5.2, "rms_fermi_velocity_1e5_m_per_s": 6.57, "resistivity_times_mean_free_path_1e-16_ohm_m2": 12.1, "lowest_plasma_frequency_eV": 5.13, "highest_plasma_frequency_eV": 5.24, "resistivity_times_mean_free_path_along_best_axis_1e-16_ohm_m2": 11.6, "resistivity_times_mean_free_path_along_worst_axis_1e-16_ohm_m2": 13.1}, "ground_state": {"method": "r²SCAN", "program": "dft", "energy_above_hull_meV_per_atom": 81, "magnetic_order": "none"}, "notes_on_the_results": {"notes": ["The plasma frequency is 5.24 eV in the ab plane and 5.13 along c, with a root mean square of 5.20. On their own k-mesh, these sums have 0.52 states per eV and atom at the Fermi level.", "The resistivity times λ is 11.6 × 10⁻¹⁶ Ω m² in the ab plane and 13.1 along c, with a harmonic mean of 12.1.", "The remaining notes are on the crystal's structure and ground state.", "The crystal lies 81 meV per atom above another structure of this formula, one from OQMD in space group P4/mmm too but with its atoms arranged differently."]}, "run_times": {"this_property": ["r²SCAN single point with band energies, 3 runs (4 atoms, 504 k-points): from 9 s (bands at 100 k-points) to 15 s (bands at 320 k-points) on 4 vCPUs (Intel Xeon), summing to 39 s.", "BoltzTraP2, band interpolation and Boltzmann transport, 2 runs (4 atoms, 4 bands): 7 s (100 irreducible k-points) and 7 s (231 irreducible k-points) on 4 vCPUs (AMD EPYC).", "Together these used 3.5 vCPU-minutes."]}}